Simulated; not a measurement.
{"title": "GeH₂(g) → GeH₂*, at two bonded surface atoms (bare Ge and bare Ge) on otherwise H-covered Ge(110)", "sort": "addition to dangling bonds", "process": "epitaxy on Ge from the vapour, or its doping, pretreatment or contamination", "equation": "GeH₂(g) → GeH₂*", "surface": "H-covered Ge(110): unreconstructed. Each dangling bond bears H, except at the reacting site. The site is two bonded surface atoms (Ge and Ge), which are bare. What it costs to uncover a site isn't counted. In the equation, * marks a group on the surface.", "molecules": ["germylene"], "series": [{"series": "addition to dangling bonds, as the reaction changes (crystal: Ge; face: (110); cover of the other sites: H; at two bonded surface atoms (bare Ge and bare Ge))", "what_changes": "the reaction", "here": "GeH₂(g) → GeH₂*"}, {"series": "addition to dangling bonds, as the crystal changes (reaction: GeH₂(g) → GeH₂*; face: (110); cover of the other sites: H; site: two bonded surface atoms)", "what_changes": "the crystal", "here": "Ge, at two bonded surface atoms (bare Ge and bare Ge)"}, {"series": "addition to dangling bonds, as the face changes (reaction: GeH₂(g) → GeH₂*; crystal: Ge; cover of the other sites: H)", "what_changes": "the face", "here": "(110), at two bonded surface atoms (bare Ge and bare Ge)"}], "method": {"slab": "The slab has 5 atomic layers, and was built at the bulk's r²SCAN+rVV10 lattice constants. Its lowest layer is held, as is the underside's ending of H. The top's reconstruction and cover were chosen, and weren't tested against others. For this record DFT relaxed all but the 24 held atoms of the slab's 82 (Ge₆₀H₂₂), in a periodic cell of 12.00 by 11.31 Å at 90° (1.36 nm²) that is 27.5 Å high.", "dft": "Plane-wave PAW DFT in our DFT code, with a cutoff of 510 eV (around which the plane waves fade out), a 2×2 mesh of k-points shifted from Γ by 0.5 and 0.5 of a step, Gaussian smearing of 0.02 eV and a dipole correction. Each gas is one molecule in a box, at the same cutoff. Structures were converged on r²SCAN+rVV10's own forces, to 0.03 eV/Å unless a doubt says otherwise, by our optimiser, in which a learned potential only chooses the next point. Each energy is then a single point with a search for lower electronic states, magnetic ones included. The values in HSE06-D3(BJ), rev-vdW-DF2 and RPBE are such single points on r²SCAN+rVV10's structures, and not those methods' own minima or saddles. RPBE has no dispersion term, so can put a state that dispersion binds, as it does a large adsorbed molecule, far too high.", "search": "Paths were searched with the potential PET-MAD (PET-MAD-S 1.6, learned from r²SCAN without spin), with D3(BJ) added. From 1 choice of reacting atoms it relaxed 80 poses with the bonds half made, tried to climb from 3 of them to saddles, and drove the bonds from 10 other starts, and found 7 paths, repeats included. One of the lowest paths was then tried in DFT. A lower path, or another reaction altogether, may exist. Any barrier between the gas and the path's start wasn't searched for in DFT.", "clusters": "A value “on a cluster” is the slab's in HSE06-D3(BJ), plus the named method's less HSE06-D3(BJ)'s on H14Ge7, which is cut from each structure around the reacting atoms, with H on its 10 cut bonds. A gas is its own cluster. Those runs are our DFT code's, all-electron and scalar-relativistic, with the functionals in x2c-TZVPPall with added diffuse functions, and with no counterpoise correction. CCSD(T) is on restricted Hartree–Fock orbitals, with a frozen core and frozen natural orbitals, in x2c-TZVPPall, and MP2 adds the step to x2c-QZVPPall with diffuse functions, without extrapolating. Whatever the cluster leaves out, such as most of a molecule's binding by dispersion, stays the hybrid's. As a test of the cut, the change from r²SCAN+rVV10 to HSE06-D3(BJ) in the reaction energy differs by 0.04 eV between cluster and slab, or 2% of that value.", "zero_point_terms": "They are harmonic, from the vibrations of 11 atoms at and around the reacting bonds, with all the others held. Each is for r²SCAN+rVV10's own states, and needn't suit a method whose value is between others."}, "known_errors": ["This sort of step missed our check against measurements. Against the measured activation energy of acetylene's sticking on Si(001), with zero-point terms added and the lowest of our mechanisms, r²SCAN+rVV10 was 0.50 eV too low (311% of its size). On the same structures the error was 0.48 eV (302%) in HSE06-D3(BJ), 0.41 eV (255%) in rev-vdW-DF2, 0.01 eV (6%) in RPBE. An apparent activation energy of sticking is only a rough measure of the saddle's energy from the gas.", "In 94 random steps of this kind, a second search with two to four times the tries found a path more than 0.1 eV lower, or one with no barrier, in 6, where barriers averaged 1.0 eV. Six slower ones hadn't ended, and neither search can find a mechanism that wasn't among its routes.", "On our structures, mostly of non-metals, VASP's single points repeated 133 of r²SCAN+rVV10's barriers to 0.008 eV on average (1% of their mean size), and 159 reaction energies to 0.012 eV (1%). A finer k-mesh moved such values by under 0.01 eV on average (under 1%), and by 0.17 eV at most.", "Energies are electronic ones, extrapolated to no smearing, with no zero-point, thermal or entropy terms and no spin–orbit coupling. They hold for this slab and coverage, and the slab's size wasn't varied for this case."], "reacting_bonds": {"site_and_mechanism": "the Ge atom bridges the two sites", "bonds_to_form": ["Ge83–Ge8", "Ge83–Ge4"]}, "outcome": "No barrier was found along this path. DFT followed it downhill to the reacted state. It starts 0.35 eV below the reactants apart, with the gas's nearest atom 3.7 Å from one of the surface's.", "values": [{"quantity": "barrier from the path's start to its end", "definition": "No saddle was found, in r²SCAN+rVV10. The other methods didn't test that.", "eV": {"r²SCAN+rVV10": 0.0}}, {"quantity": "reaction energy", "definition": "The energy of the path's end less that of the reactants apart. It's negative where the step releases energy. The product is the minimum in which this path ends, and may not be the lowest.", "eV": {"r²SCAN+rVV10": -2.28, "CCSD(T) on a cluster": -2.16, "HSE06-D3(BJ)": -2.26, "rev-vdW-DF2": -1.68, "RPBE": -1.27, "ωB97M-V on a cluster": -1.98}, "agreement": "The slab's 3 methods with dispersion agree on the sign, and span 0.60 eV, or 26% of r²SCAN+rVV10's value. RPBE, without dispersion, has the same sign as r²SCAN+rVV10.", "zero_point_term_to_add_eV": {"r²SCAN+rVV10": 0.14}}], "states": {"about": "All of these are r²SCAN+rVV10's, unless a key names another method. An atom's number is its place in the cell, and a bonded neighbour is any atom within about 1.3 times the sum of the covalent radii, which at a saddle can be a mere contact. Energies count from the surface before the step, with any arriving gas far away. Stiff vibrations are the harmonic ones above 1300 cm⁻¹, of the atoms around the reacting bonds alone. Bader's charges are left out where their basins were doubtful, and on a slab with covalent bonds between like atoms, where their signs can mislead. Löwdin's are on another scale, and are too positive by the electrons that their orbitals miss, as their mean shows. A slab's gap and edges are those of the whole thin slab at its k-points, surface states and underside included, so they aren't the material's own. Those points omit Γ, so they can overstate even the slab's gap, and serve only to compare states. Where a molecule has no bound empty level, its LUMO is a state of its box. The dipole is the whole cell's, and is positive where its positive end is on top.", "in_order": [{"state": "the surface before the step", "is": "a minimum", "stiff_vibrations_per_cm": [2015, 2043], "bonded_neighbours_Å": {"Ge4": "Ge8 2.43, Ge7 2.43, Ge16 2.43", "Ge8": "Ge4 2.43, Ge5 2.50, Ge20 2.57"}, "loewdin_charges_e": {"Ge4": 0.18, "Ge8": -0.08, "mean of all atoms": 0.03}, "gap_eV": {"r²SCAN+rVV10": 0.98, "HSE06-D3(BJ)": 1.33}, "band_edges_from_the_vacuum_eV": {"r²SCAN+rVV10": {"highest_filled": -5.0, "lowest_empty": -4.02}, "HSE06-D3(BJ)": {"highest_filled": -5.14, "lowest_empty": -3.81}}, "dipole_e_Å": -0.06}, {"state": "the arriving gas", "is": "a molecule of GeH₂", "stiff_vibrations_per_cm": [1905, 1916], "bonded_neighbours_Å": {"Ge83": "H84 1.59, H85 1.59"}, "loewdin_charges_e": {"Ge83": 0.25, "mean of all atoms": 0.04}, "homo_lumo_gap_eV": {"r²SCAN+rVV10": 2.47, "HSE06-D3(BJ)": 3.18}}, {"state": "the path's start", "is": "no minimum, but the point from which DFT's free relaxation began, as the potential's search placed it", "energy_eV": -0.35, "lengths_Å": {"Ge83–Ge8": 3.78, "Ge83–Ge4": 4.15}}, {"state": "the path's end", "is": "a minimum", "energy_eV": -2.28, "lengths_Å": {"Ge83–Ge8": 2.44, "Ge83–Ge4": 2.44}, "stiff_vibrations_per_cm": [2037, 2039, 2078, 2117], "bonded_neighbours_Å": {"Ge4": "Ge16 2.42, Ge7 2.43, Ge83 2.44, Ge8 2.45", "Ge8": "Ge20 2.43, Ge5 2.43, Ge83 2.44, Ge4 2.45", "Ge83": "H84 1.53, H85 1.53, Ge4 2.44, Ge8 2.44"}, "loewdin_charges_e": {"Ge4": -0.05, "Ge8": -0.05, "Ge83": 0.25, "mean of all atoms": 0.03}, "gap_eV": {"r²SCAN+rVV10": 1.77, "HSE06-D3(BJ)": 2.16}, "dipole_e_Å": 0.05}]}, "structures": {"about": "Positions in Å of the reacting groups and the atoms that hold them, with the vacuum along +z. The slab is periodic in its plane, so two bonded atoms may be printed a cell apart. The minima and saddles are r²SCAN+rVV10's.", "the path's start": "Ge4 2.18 4.55 14.91; Ge5 5.93 4.29 15.24; Ge7 0.02 5.64 15.18; Ge8 4.05 5.86 15.74; Ge16 2.01 2.80 13.23; Ge20 3.94 6.99 13.39; Ge83 2.75 4.54 19.03; H84 4.15 4.91 19.65; H85 2.09 5.89 19.51", "the path's end": "Ge4 2.00 4.25 15.12; Ge5 5.98 4.24 15.14; Ge7 0.02 5.66 15.13; Ge8 4.00 5.65 15.13; Ge16 1.98 2.72 13.24; Ge20 4.01 7.18 13.24; Ge83 2.99 4.95 17.24; H84 3.95 4.10 18.09; H85 2.05 5.80 18.09"}, "run_times": ["relaxations with the learned potential PET-MAD and D3(BJ) (82 atoms): 18 s on 8 vCPUs (Intel Xeon).", "search for the step's paths with the learned potential PET-MAD and D3(BJ) (85 atoms): 326 s on 16 vCPUs (Intel Xeon).", "r²SCAN+rVV10 relaxation in our DFT code, with the learned potential PET-MAD choosing the steps (82 atoms): 131 s on 16 vCPUs (AMD EPYC).", "r²SCAN+rVV10 single point in our DFT code, with a search for lower electronic states, 3 runs (82 to 85 atoms): 219 to 392 s each on 16 vCPUs (AMD EPYC, Intel Xeon).", "r²SCAN+rVV10 relaxation of a molecule in our DFT code, with the learned potential PET-MAD choosing the steps (3 atoms): 18 s on 8 vCPUs (AMD EPYC).", "r²SCAN+rVV10 single point of a molecule in our DFT code, with a search for lower electronic states (3 atoms): 21 s on 8 vCPUs (AMD EPYC).", "r²SCAN+rVV10 search for saddles and their ends in our DFT code, with the learned potential PET-MAD choosing the steps (85 atoms): 831 s on 16 vCPUs (Intel Xeon).", "rev-vdW-DF2 single point of a molecule in our DFT code, with a search for lower electronic states (3 atoms): 18 s on 8 vCPUs (AMD EPYC).", "RPBE single point of a molecule in our DFT code, with a search for lower electronic states (3 atoms): 14 s on 8 vCPUs (AMD EPYC).", "HSE06-D3(BJ) single point of a molecule in our DFT code, with a search for lower electronic states (3 atoms): 18 s on 8 vCPUs (AMD EPYC).", "rev-vdW-DF2 single point in our DFT code, with a search for lower electronic states, 2 runs (82 to 85 atoms): 117 to 182 s each on 16 vCPUs (AMD EPYC, Intel Xeon).", "RPBE single point in our DFT code, with a search for lower electronic states, 2 runs (82 to 85 atoms): 160 to 453 s each on 16 vCPUs (Intel Xeon).", "HSE06-D3(BJ) single point in our DFT code, with a search for lower electronic states (82 atoms): 23 s on one H200.", "HSE06-D3(BJ) single point in our DFT code, with a search for lower electronic states (85 atoms): 983 s on 16 vCPUs (Intel Xeon).", "r²SCAN+rVV10 force constants by finite differences in our DFT code, 2 runs (82 to 85 atoms): 974 to 1,972 s each on 16 vCPUs (AMD EPYC, Intel Xeon).", "r²SCAN+rVV10 force constants by finite differences in our DFT code (3 atoms): 59 s on 8 vCPUs (Intel Xeon).", "single points of a molecule or a capped cluster in HSE06-D3(BJ), ωB97M-V, r²SCAN+rVV10, in a triple-zeta basis, in our DFT code, 3 runs (3 to 21 atoms): 6 to 45 s each on 8 vCPUs (AMD EPYC, AMD EPYC 9755, Intel Xeon).", "CCSD(T) of a molecule or a capped cluster in a triple-zeta basis, with MP2 in a quadruple-zeta one, in our DFT code, 2 runs (18 to 21 atoms): 76 to 109 s each on 32 vCPUs (AMD EPYC, AMD EPYC 9755).", "CCSD(T) of a molecule or a capped cluster in a triple-zeta basis, with MP2 in a quadruple-zeta one, in our DFT code (3 atoms): 8 s on 8 vCPUs (Intel Xeon)."]}